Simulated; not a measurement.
{"formula": "NpPuS3", "space_group": "Pnma", "property": "electric field gradients and quadrupole couplings", "method": {"name": "r²SCAN", "program": "dft", "known_error": "In our tests on 74 crystals, none a known magnet or with a U, 83 quadrupole couplings lay typically 10% from the measured ones, but small ones can be far off, and in four salts with nearly degenerate d orbitals Fe's Mössbauer splittings were mostly 1.6 to 3 times too large."}, "notes": ["The gradients are for atoms at rest. Vzz is the tensor's principal value of largest size. A coupling is the size of eQVzz/h, for the isotope's tabulated quadrupole moment Q (Stone, IAEA, INDC(NDS)-0833, 2021). A site's number counts its element's sites in the structure's order.", "Spin–orbit coupling is left out, which can move the gradients at and beside Np and Pu. In our tests it moved some heavy elements' by next to nothing, and Bi's in Bi₂Se₃ by over half.", "The gradients are those of the magnetic state, whose order, uneven filling of the orbitals or slight distortion can give a site a gradient or an asymmetry that the structure's symmetry forbids. Where it makes a site's atoms differ, the largest is given. An NQR line leaves out the hyperfine field of that order, which would split it.", "The remaining notes are on the crystal's structure and ground state.", "A partly filled 5f shell has several states in r²SCAN, and a calculation can end in one that is up to 0.1 eV per atom above the lowest, with another gap and another ranking of the magnetic orders.", "The ground state's moments on neptunium and plutonium are the spins alone, without the orbital moments that spin–orbit coupling brings. The real moments on neptunium and plutonium, and their order, may be quite different, or they may vanish.", "r²SCAN puts the filled 5f levels of neptunium and plutonium too high and the empty ones too low, which can close a gap, and then makes its magnetic order unreliable.", "r²SCAN can give a metal moments that are too large, or that the real one lacks, and can choose the wrong order."], "caution": "Some of these results are doubtful; see the notes after them.", "values": {"sites": {"Np": {"Vzz_1e21_V_per_m2": null}, "Pu": {"Vzz_1e21_V_per_m2": null}, "S1": {"Vzz_1e21_V_per_m2": -2.45, "asymmetry": 0.62, "Vzz_axis": "towards a neighbouring Np", "isotope": "33S", "quadrupole_coupling_size_MHz": 4.11, "highest_NQR_line_MHz": 2.18}, "S2": {"Vzz_1e21_V_per_m2": 2.04, "asymmetry": 0.68, "Vzz_axis": "along b", "isotope": "33S", "quadrupole_coupling_size_MHz": 3.43, "highest_NQR_line_MHz": 1.84}, "S3": {"Vzz_1e21_V_per_m2": -2.8, "asymmetry": 0.58, "Vzz_axis": "along b", "isotope": "33S", "quadrupole_coupling_size_MHz": 4.71, "highest_NQR_line_MHz": 2.48}}}, "structure": {"cell": {"a": 7.527, "b": 3.989, "c": 15.337}, "sites": [["Np", "4c", 0.2413, 0.25, 0.0405], ["Pu", "4c", 0.3758, 0.25, 0.7859], ["S", "4c", 0.1244, 0.25, 0.4283], ["S", "4c", 0.3446, 0.25, 0.2198], ["S", "4c", 0.4861, 0.25, 0.6057]], "relaxed_in": "r²SCAN", "starting_structure": "a calculated one from the Alexandria database"}, "ground_state": {"method": "r²SCAN", "program": "dft", "energy_above_hull_meV_per_atom": 0, "magnetic_order": "ferromagnetic"}, "notes_on_the_results": {"notes": ["In 10²¹ V/m², Vzz comes out as −10.3 (asymmetry 0.39) at Np and +13.4 (asymmetry 0.95) at Pu. That isn't given as a value, since the f shell may be partly filled, and this calculation can't be relied on for which of its orbitals are filled.", "By Löwdin's projections, S1's p orbital along the axis of Vzz holds 1.57 electrons, and the two across it 1.51 each on average; S2's p orbital along the axis of Vzz holds 1.49 electrons, and the two across it 1.52 each on average; S3's p orbital along the axis of Vzz holds 1.56 electrons, and the two across it 1.52 each on average. These counts move charge from anions to cations, so they compare only between sites with like neighbours, and to about 0.03 electron. In our tests an imbalance of under 0.2 electron followed the gradient poorly.", "Where the asymmetry is near 1, Vzz's sign and axis say little.", "The remaining notes are on the crystal's structure and ground state.", "The ground state's bands, in r²SCAN, touch or overlap only slightly, and that functional can close a real gap.", "Spin–orbit coupling takes the ground state's density of states at the Fermi level from 0.06 to 0.09 per eV per atom."]}, "run_times": {"this_property": ["r²SCAN single point with electric field gradients, with its SCF unconverged, 2 runs (20 atoms, 396 k-points, spin-polarised): 12 to 13 min each on 16 vCPUs.", "r²SCAN single point with electric field gradients (20 atoms, 396 k-points, spin-polarised): 17 min on 32 vCPUs (Intel Xeon).", "r²SCAN single point with electric field gradients (20 atoms, 200 k-points, spin-polarised): 41 min on 16 vCPUs (Intel Xeon).", "r²SCAN single point (20 atoms, 200 k-points, spin-polarised): 22 min on 16 vCPUs (Intel Xeon).", "Together these used 33 vCPU-hours."]}}